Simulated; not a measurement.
{"property": "capture of carriers at a defect's level", "host": "polar orthorhombic HfO₂", "formula": "HfO2", "space_group": "Pca2_1", "defect": "In on a site of Hf", "symbol": "In_Hf", "level": "(-1/-2)", "series": ["Capture at the levels of In_Hf in polar orthorhombic HfO₂", "Capture at the (-1/-2) level of In_Hf in polar orthorhombic HfO₂, alone and with a neighbouring defect", "Capture at the (-1/-2) level of defects on a site of Hf in polar orthorhombic HfO₂", "Capture at the (-1/-2) level of In on a cation's site, in several hosts"], "method": "Every value is calculated by DFT, and not measured, in our plane-wave PAW DFT code. Each is under its method's name: the screened hybrid HSE06; DD-r²SCAN, which is r²SCAN with a share of 1/ε∞ = 0.212 of unscreened exact exchange; the middle-range hybrid HISS; or plain r²SCAN, whose gap is too narrow. The cell has 144 sites, on r²SCAN's lattice, with one mean-value k-point and smooth cutoffs centred on 510 eV (HSE06 and HISS) and 540 eV (DD-r²SCAN and r²SCAN). Each charge's start came from a search of many sites, shapes and spins in r²SCAN and HSE06, on an earlier build. HSE06 relaxed those starts. To find two states that a downhill path joins, one charge's structure is then given the other charge and relaxed. Each method relaxed both states at those spins, and followed each along the line through the minima, with closed shells kept unpolarised. Lower electronic states were searched for at both minima's structures, and not at the other points. The points take a looser SCF tolerance than the default, which moved a test's energy by under 0.2 meV. Where the carrier leaves its orbital on the defect, the difference of the two curves is extended as a straight line. Levels have Kumagai and Oba's correction (Phys. Rev. B 89, 195205), and count from that method's own band edges. The ions beyond the cell are added, as a second vibration that a point charge displaces, to the relaxation energies, Huang–Rhys factors, light, barriers and cross-sections. Cross-sections follow Alkauskas, Yan and Van de Walle (Phys. Rev. B 90, 075202), on each method's anharmonic curves. All take HSE06's electron–phonon coupling with the bands within 26 meV of the edge, uncorrected for the cell's charge, and a point charge's Sommerfeld factor at HSE06's harmonic mean mass. That analysis is by our own code. There is no spin–orbit coupling, dispersion term, vibrational entropy or narrowing of the gap by vibrations.", "lab_check": {"result": "This kind missed most of the marks that were set before it was compared with measurements. Only its levels passed. The figures are HSE06's, mostly for Si, Ge and GaN, and no gate oxide or silicon nitride was checked.", "levels": "Passed in HSE06 and DD-r²SCAN, and missed in the other two. 55 of 57 were found, and missed by 0.13 eV on average (10% of the gap), and by up to 0.67. DD-r²SCAN's missed by 0.13, HISS's by 0.18 and r²SCAN's by 0.28. Differences within a host missed by 0.14 eV, which is 90% of their mean size, though those over 0.2 eV had the right sign in 93% of pairs. The only three in oxides (Ga₂O₃ and ZnO) were all about 0.4 eV too shallow (34 to 71% of their depth). HSE06's gaps of GaN and AlN are 8% too narrow, and the other hybrids' 5 to 16% too wide. Oxides' gaps may be further off.", "relaxation_energies": "Missed. 20 were too large by 0.17 eV on average (53% of the measured mean), as an offset and not a factor, and the other hybrids' were larger still. In GaN about 0.07 eV of that comes from how the measured ones are defined. Changes within a host were good to 28%, and those over 0.1 eV had the right sign in 96% of pairs. Ten phonon energies were 37% too low, largely as they leave out the ions beyond the cell.", "light": "Missed. All 16 energies were too low, by 0.45 eV on average (17%; DD-r²SCAN's missed by 12% and HISS's by 11%) and by up to 1.3 in ZnO, though changes over 0.2 eV within a host all had the right sign. Ten widths in GaN were within 11% on average, but their order was unreliable.", "cross_sections": "Missed badly. 30 of 44 got a value. The 16 that release under three times their relaxation energy were off by a median factor of 10, and by up to 10⁵. The other 14 were off by a median factor of about 6,000, and by up to 10¹⁰ or more, nearly all too low, as were all 7 at attractive centres.", "barriers": "Missed. The cross-sections' own had a value for only 11, which missed by 0.02 eV on average, or as much as their size. Of the 16 classical barriers on the curves, 8 were under 0.1 eV, and the rest were 0.12 to 2.3 eV. So a high barrier or a small cross-section here doesn't show that the real capture is slow."}, "known_error": "A random sample, of 69 levels of 25 defects, was repeated in HSE06 in a cell about twice as large, at one k-point. In gaps over 2 eV the levels moved by 0.3% of the gap on average, the relaxation energies by 1.5% of their mean and the barriers by 5% of theirs. In narrower gaps those were 1.3%, 7% and 27%, the last mostly in a few cases. Cross-sections typically moved under twofold, but at worst by over 10⁵ (in Ge). By the later, fuller set of those repeats, about one in nine distances between the minima, and one in seven Huang–Rhys factors, moved by 10% or more. Searching 26 crossings in all coordinates changed their barriers by about 20% of their mean, and lowered 5 by over 0.1 eV. In a small cell, VASP's HSE06 repeated 172 sums of the two relaxation energies to 0.3% of their mean in the wider gaps, and to 0.5% in the narrower. In one more it ended in another electronic state, and was 55% higher. A barrier that rests on an extended curve is rough. Searching 61 defects again, with three times the random moves, found a lower state at 7 of their 183 stable charges (4%).", "definitions": "Q is the mass-weighted distance along the straight line from the higher charge's minimum (x = 0) to the lower's (x = 1). A charge's relaxation energy is its energy at the other's structure above its own minimum. Its phonon energy is from the cell's curvature along Q about that minimum, and its Huang–Rhys factor counts the phonons in its relaxation. A barrier on the curves is the least classical energy at which the two states meet, with the carrier at its band's edge. Tunnelling or a crossing off the line can make a real activation energy far lower, and a repulsive centre's field adds to it. Marcus's is (released − λ)²/4λ, for the mean relaxation energy λ, where the two are within twofold. A capture is inverted if it releases more than the final charge's relaxation energy. Light's energies are vertical ones, between the level and that band's edge. They're given where they lie in the gap and both charges keep the carrier on the defect, and don't show that it glows. A width is at half height, for a Gaussian. It takes one vibration along the line for all those in the cell, and so is narrower than they would give wherever soft and stiff ones both take part. A cross-section is for direct capture by many phonons alone, into one final structure, and is the coefficient over √(3kT/m), with the density-of-states mass. It leaves out capture through excited or hydrogen-like states, other vibrations, Auger capture and light, so a real one can be far larger. The carrier is taken to be in its band, though many oxides trap holes by themselves. A host's atom between the sites, with an empty site beside it, has sometimes just swung aside by about 1 Å, with its bonds whole. A small v is a vacancy.", "notes_with_values_in_HSE06_unless_they_name_another_method": ["Some of these results are doubtful; see the notes after them."], "band_gap_eV": {"HSE06": 6.09, "DD-r²SCAN": 6.88, "HISS": 6.97, "r²SCAN": 4.94}, "level_above_valence_band_eV": {"HSE06": 6.04, "DD-r²SCAN": 6.58, "HISS": 6.9, "r²SCAN": 5.18}, "distance_between_the_minima_u½Å": {"HSE06": 2.16, "DD-r²SCAN": 2.39, "HISS": 2.42, "r²SCAN": 1.56}, "longest_move_of_an_atom_Å": {"HSE06": 0.24, "DD-r²SCAN": 0.28, "HISS": 0.29, "r²SCAN": 0.16}, "part_of_each_relaxation_energy_from_ions_beyond_the_cell_eV": 0.29, "states": [{"charge": -1, "net_spin_μB": 0, "structure_in_HSE06": "One In lies on a 7-fold site of Hf, with 7 O at 2.08 to 2.40 Å.", "relaxation_energy_eV": {"HSE06": 1.22, "DD-r²SCAN": 1.36, "HISS": 1.44, "r²SCAN": 0.77}, "phonon_energy_meV": {"HSE06": 44, "DD-r²SCAN": 43, "HISS": 45, "r²SCAN": 43}, "Huang_Rhys_factor": {"HSE06": 25.0, "DD-r²SCAN": 28.0, "HISS": 29.0, "r²SCAN": 15.0}}, {"charge": -2, "net_spin_μB": 1, "structure_in_HSE06": "One In lies on a 7-fold site of Hf, with 7 O at 2.14 to 2.55 Å.", "relaxation_is_a_rough_one_from_an_extended_curve_in": "HSE06, DD-r²SCAN, HISS and r²SCAN", "relaxation_energy_eV": {"HSE06": 0.84, "DD-r²SCAN": 0.93, "HISS": 1.04, "r²SCAN": 0.57}, "phonon_energy_meV": {"HSE06": 33, "DD-r²SCAN": 32, "HISS": 34, "r²SCAN": 21}, "Huang_Rhys_factor": {"HSE06": 20.0, "DD-r²SCAN": 23.0, "HISS": 26.0, "r²SCAN": 17.0}}], "electron_capture": {"reaction": "In_Hf(-1) + e⁻ → In_Hf(-2)", "centre": "repulsive", "energy_released_eV": {"HSE06": 0.05, "DD-r²SCAN": 0.29, "HISS": 0.07, "r²SCAN": -0.24}, "barrier_rests_on_an_extended_curve_in": "HSE06, DD-r²SCAN, HISS and r²SCAN", "Marcus's_barrier_eV": {"HSE06": 0.23, "DD-r²SCAN": 0.16, "HISS": 0.28, "r²SCAN": 0.31}, "absorbed_light_that_frees_the_carrier_eV": {"HSE06": 1.27, "DD-r²SCAN": 1.66, "HISS": 1.51, "r²SCAN": 0.53}, "direct_multiphonon_cross_section_at_300_K_cm²": {"HSE06": 6.7e-20, "DD-r²SCAN": 2.7e-18, "HISS": 1.2e-20, "r²SCAN": 4.7e-22}, "its_range_among_the_hybrids_in_decades": 2.4, "in_HSE06": {"coupling_eV_per_u½Å": 0.038, "coupling_taken_at": "In_Hf(-2)", "Sommerfeld_factor_at_300_K": 0.011, "coefficient_at_300_K_cm³_per_s": 5.7e-13, "cross_section_cm²": {"150 K": 2.3e-22, "450 K": 8.9e-19}, "its_activation_energy_near_300_K_eV": 0.19}}, "hole_capture": {"reaction": "In_Hf(-2) + h⁺ → In_Hf(-1)", "centre": "attractive", "energy_released_eV": {"HSE06": 6.04, "DD-r²SCAN": 6.58, "HISS": 6.9, "r²SCAN": 5.18}, "barrier_rests_on_an_extended_curve_in": "r²SCAN", "barrier_on_the_curves_eV": {"HSE06": "over 2.5", "DD-r²SCAN": "over 2.5", "HISS": "over 2.5", "r²SCAN": "over 2.5"}, "Marcus's_barrier_eV": {"HSE06": "over 2.5", "DD-r²SCAN": "over 2.5", "HISS": "over 2.5", "r²SCAN": "over 2.5"}, "emitted_light_eV": {"HSE06": 4.82, "DD-r²SCAN": 5.22, "HISS": 5.46, "r²SCAN": 4.4}, "its_width_at_0_K_eV": {"HSE06": 0.6, "DD-r²SCAN": 0.61, "HISS": 0.63, "r²SCAN": 0.57}, "doubts_on_the_cross_section": "In HSE06 the capture releases over three times its relaxation energy, where one vibration gives far too little, and other routes usually take over. An attractive centre often captures much faster through its hydrogen-like states.", "direct_multiphonon_cross_section_at_300_K_cm²": {"HSE06": "under 1e-24", "DD-r²SCAN": "under 1e-24", "HISS": "under 1e-24", "r²SCAN": "under 1e-24"}, "in_HSE06": {"coupling_eV_per_u½Å": 0.027, "coupling_taken_at": "In_Hf(-2)", "Sommerfeld_factor_at_300_K": 21.0}}, "agreement_between_methods": {"the_level_lies": {"in the gap's upper half": "HSE06, DD-r²SCAN and HISS", "outside the gap": "r²SCAN"}, "the_lower_barrier_on_the_curves_is": {"the electron's": "HSE06, DD-r²SCAN, HISS and r²SCAN"}, "the_electron's_capture_is": {"not inverted": "HSE06, DD-r²SCAN, HISS and r²SCAN"}, "the_hole's_capture_is": {"inverted": "HSE06, DD-r²SCAN, HISS and r²SCAN"}, "range_of_λ_among_the_hybrids_as_percent_of_its_mean": 18}, "atoms_in_HSE06": {"orbital_that_takes_the_carrier": "By Löwdin's projections at x = 0.5 and one k-point, which can make like atoms differ, it has 42% on In1 (mostly s), and 11% on the half of the atoms that is furthest from the defect.", "bonds_and_near_distances_that_change_most_Å_from_-1_to_-2": ["O5–In1 2.250 → 2.540", "O7–In1 2.396 → 2.548", "O6–In1 2.286 → 2.401", "O2–In1 2.144 → 2.252", "Hf1–O5 2.192 → 2.086", "O3–In1 2.196 → 2.286"], "columns": "atom | place at x = 0, in Å from the defect's middle | move to x = 1, in Å | moments at x = 0 and 1, in μB | Bader charges likewise", "nearest_atoms": ["In1 | 0.00 0.00 0.00 | 0.04 0.06 0.01 | 0.00 0.42 | 2.05 1.54", "O1 | 0.91 1.70 -0.79 | 0.00 0.14 -0.01 | 0.00 0.06 | -1.35 -1.35", "O2 | 1.42 -1.04 1.22 | 0.08 -0.04 0.05 | 0.00 0.05 | -1.37 -1.37", "O3 | -1.78 0.99 -0.81 | -0.08 0.02 -0.04 | 0.00 0.04 | -1.36 -1.36", "O4 | -0.56 0.97 1.90 | -0.01 0.00 0.09 | 0.00 0.03 | -1.36 -1.36", "O5 | -1.09 -1.45 -1.33 | -0.16 -0.16 -0.09 | 0.00 0.05 | -1.39 -1.40", "O6 | -1.26 -1.44 1.26 | -0.03 -0.04 0.03 | 0.00 0.03 | -1.38 -1.38", "O7 | 1.64 -1.09 -1.36 | 0.10 -0.10 -0.05 | 0.00 0.04 | -1.38 -1.38", "Hf1 | -2.61 -2.37 -0.05 | -0.01 0.00 0.00 | 0.00 0.03 | 2.78 2.76"]}, "curves_in_HSE06": {"columns": "x | Q in u½Å | the cell's energy in eV above its own minimum, of In_Hf(-1) | of In_Hf(-2). Brackets mark a point that the curve leaves out, as one charge's electrons are changing their state there or before it, and a dash one that wasn't obtained.", "points": ["-1.35 | -2.92 | 2.639 | –", "-1.04 | -2.23 | 1.431 | (1.643)", "-0.71 | -1.53 | 0.626 | (0.860)", "-0.37 | -0.80 | 0.159 | (0.410)", "0.00 | 0.00 | 0.000 | (0.246)", "0.25 | 0.54 | 0.065 | (0.208)", "0.50 | 1.08 | 0.250 | 0.122", "0.75 | 1.62 | 0.542 | 0.035", "1.00 | 2.16 | 0.930 | 0.000", "1.51 | 3.26 | 1.988 | 0.171", "1.95 | 4.20 | 3.144 | 0.603", "2.44 | 5.27 | 4.671 | 1.392", "2.98 | 6.42 | 6.562 | 2.586"]}, "host_crystal": {"primitive_cell_Å": ["0.0000 5.0301 0.0000", "0.0000 0.0000 5.0588", "5.2461 0.0000 0.0000"], "supercell_matrix": [[-2, 1, -1], [1, -2, -1], [-1, -2, 1]], "nearest_image_Å": 12.4, "means_over_directions_in_r²SCAN": {"optical_permittivity": 4.71, "static_permittivity": 21.6, "mean_longitudinal_optical_phonon_meV": 81}, "masses_of_one_band_and_valley_in_HSE06": {"electron": {"density_of_states": 1.9, "harmonic_mean": 1.8}, "hole": {"density_of_states": 3.5, "harmonic_mean": 1.9}}}, "notes_on_the_results": {"notes_with_values_in_HSE06_unless_they_name_another_method": ["In_Hf(-2) is never the lowest charge (a negative U), by at least 0.39 eV: -1 and -3 are equal at 5.65 eV from the valence band's edge.", "In r²SCAN the level lies outside the gap, so one of the two charges would give up its carrier to a band.", "With no defect, this host traps electrons in HSE06, and this level is little deeper than that, if at all. "]}, "run_times": ["HSE06 relaxation and search for lower electronic states in our DFT code, 3 runs (144 atoms): 28 to 32 s each on one H100.", "HSE06 in our DFT code: both charges' relaxations, the points of both curves, and the searches for lower electronic states (144 atoms): 238 s on one H100.", "HSE06 relaxation of the perfect supercell, and band edges in the primitive cell, in our DFT code (144 atoms): 20 s on one H200.", "HSE06 electron–phonon couplings with the band edges in our DFT code (144 atoms): 144 s on one H100.", "DD-r²SCAN in our DFT code: both charges' relaxations, the points of both curves, and the searches for lower electronic states (144 atoms): 302 s on one H100.", "DD-r²SCAN relaxation of the perfect supercell, and band edges in the primitive cell, in our DFT code (144 atoms): 23 s on one H200.", "HISS in our DFT code: both charges' relaxations, the points of both curves, and the searches for lower electronic states (144 atoms): 290 s on one H100.", "HISS relaxation of the perfect supercell, and band edges in the primitive cell, in our DFT code (144 atoms): 46 s on one H200.", "r²SCAN in our DFT code: both charges' relaxations, the points of both curves, and the searches for lower electronic states (144 atoms): 1,093 s on 32 vCPUs (AMD EPYC 9755).", "r²SCAN relaxation of the perfect supercell, and band edges in the primitive cell, in our DFT code (144 atoms): 34 s on 32 vCPUs (AMD EPYC)."]}